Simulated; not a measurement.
{"formula": "BaGaF5", "space_group": "P2_12_12_1", "property": "doping limits", "method": {"name": "r²SCAN supercells of the charged native defects, at one k-point, corrected for their size, and set against HSE06's band edges", "program": "VASP 6.6.1, with our DFT code for the band edges and the permittivity, and pydefect 0.10.1 for the correction", "known_error": "Where two crystals' limits differed by 0.75 eV or more, the one with the lower value had reached the higher measured carrier density in 26 of 26 p-type pairs, mostly against three oxides, and 36 of 47 n-type ones, and in wide gaps the limits can be too hopeful by 0.7 eV or more."}, "notes": ["The limits are from vacancies of Ba, Ga and F; interstitial Ba, Ga and F; the antisites F on Ba, F on Ga, Ba on F, Ga on F and Ga on Ba. Of the sites of F, only three were calculated. Net charges are in brackets, with any spin. With its electrons paired, each is taken at its usual charges, or, if it has none, at growing charges of both signs, up to one that is too great for it, and beyond 4 only as far as its ions' full charges lead. Unpaired electrons are tried where one of those states has a level for them. A listed state needn't be the defect's stable one anywhere in the gap, and at a high charge may include carriers that the host traps beside it. The supercell has 112 atoms, and its images lie 11.4 Å apart. There, at one mean-value k-point, away from Γ, VASP relaxed 97 defect structures with PBEsol, and then, with r²SCAN, each defect's best at each charge that it held. A relaxation stops, often at its first step in the second functional, once it is predicted to gain under 4 meV more in the first or 8 meV in the second, and that gain is counted. One that runs out of steps may have up to 50 meV left. The size correction (after Kumagai and Oba) uses a static permittivity of 8.8 to 9.1 by axis.", "A limit is the Fermi level at which the first of these native defects costs nothing, and says nothing of whether a dopant dissolves or is shallow. The growth may be as rich in F as the element is at 0 K, and isn't limited by the hot gas.", "The remaining notes are on the crystal's structure and ground state.", "The gap of a halide in r²SCAN is typically 25 to 35% too narrow, by our tests."], "caution": "Some of these results are doubtful; see the notes after them.", "values": {"host_band_gap_eV": 8.54, "p_type_limit_above_valence_band_eV": 0.68, "n_type_limit_below_conduction_band_eV": null, "growth_for_these_limits": "the best for each doping", "are_only_lower_bounds": true}, "structure": {"cell": {"a": 4.93, "b": 5.679, "c": 13.933}, "sites": [["Ba", "4a", 0.2243, 0.1561, 0.1586], ["Ga", "4a", 0.1802, 0.1428, 0.4152], ["F", "4a", 0.0158, 0.8619, 0.002], ["F", "4a", 0.0356, 0.8945, 0.4846], ["F", "4a", 0.1189, 0.648, 0.1701], ["F", "4a", 0.1612, 0.0731, 0.8295], ["F", "4a", 0.1905, 0.6018, 0.8447]], "relaxed_in": "r²SCAN", "starting_structure": "a measured one from the Crystallography Open Database"}, "ground_state": {"method": "r²SCAN", "program": "our DFT code", "energy_above_hull_meV_per_atom": 0, "magnetic_order": "none"}, "notes_on_the_results": {"notes": ["Aligned by the mean electrostatic potential, HSE06's valence-band top lies 1.07 eV below r²SCAN's, and its conduction-band bottom 0.39 eV above r²SCAN's, whose gap is 7.08 eV with the supercell's settings. The chemical potentials are bounded by the crystal's competing phases, calculated in our DFT code with r²SCAN at 0 K. Any lower form of its own formula is ignored.", "p-type limit: 0.68 eV, counted from the valence-band top into the gap. With the Fermi level there, the F vacancy (+) costs nothing. This is in the growth that favours p-type doping most, with chemical potentials, counted from the elements at 0 K, of −12.55 eV for Ba, −12.15 eV for Ga and 0.00 eV for F, in equilibrium with F₂ and solid BaF₂ from the Materials Project.", "In that growth, with the Fermi level at the valence-band top, the formation energies, in the order in which the donors would pin it, are −0.68 eV for the F vacancy (+), −0.54 eV for interstitial F (+), 0.54 eV for Ga on F (4+), 0.68 eV for interstitial Ga (3+), 1.25 eV for Ba on F (3+), 2.40 eV for interstitial Ba (2+), 1.39 eV for F on Ga (+, spin 1/2), 1.53 eV for Ga on Ba (+), 5.43 eV for Ga on F (3+, spin 1/2), 5.29 eV for interstitial Ga (2+, spin 1/2), 7.03 eV for Ba on F (2+, spin 1/2), 8.14 eV for Ga on F (2+), 9.93 eV for interstitial Ga (+), 11.83 eV for Ba on F (+) and 14.50 eV for Ga on F (+, spin 1/2). Around the F vacancy (+), its nearest Ga (at first 1.89 Å away) moves about 0.15 Å outwards.", "n-type limit: not settled, since the atoms didn't settle around one form of F on Ga (4−), which might pin first. The structures that did settle put it at 1.27 eV or more, counted from the conduction-band bottom into the gap. With the Fermi level at that value, the F vacancy (−) and the Ba vacancy (2−) cost nothing. This is with chemical potentials, counted from the elements at 0 K, of −4.47 eV for Ba, −0.02 eV for Ga and −4.04 eV for F, in equilibrium with solid BaF₂ from the Materials Project.", "In that growth, with the Fermi level at the conduction-band bottom, the formation energies, in the order in which the acceptors would pin it, are −1.27 eV for the F vacancy (−), −2.55 eV for the Ba vacancy (2−), −3.57 eV for the Ga vacancy (3−), −2.85 eV for F on Ba (3−), −3.18 eV for F on Ga (4−), −0.77 eV for Ga on Ba (−), −0.25 eV for interstitial F (−), 0.37 eV for Ga on F (2−), 0.84 eV for Ga on F (4−), 0.93 eV for F on Ga (3−, spin 1/2), 0.94 eV for Ga on F (3−, spin 1/2), 1.70 eV for the Ga vacancy (2−, spin 1/2), 2.18 eV for F on Ba (2−, spin 1/2), 2.28 eV for Ga on F (−, spin 1/2), 5.68 eV for F on Ga (2−), 4.09 eV for the Ba vacancy (−, spin 1/2), 5.73 eV for Ba on F (−), 7.99 eV for F on Ba (−) and 11.46 eV for F on Ga (−, spin 1/2). Where a defect costs more at a greater charge, by these energies it never takes that charge with the Fermi level in the gap. For a lower form of Ba on F (−) there is only a rough estimate from PBEsol, by which it would pin the Fermi level later. Around the F vacancy (−), its 2 nearest Ga (at first 1.93 to 1.95 Å away) move about 0.5 Å inwards.", "HSE06 often falls short in a gap this wide. DD-RSH-CAM, a hybrid whose exact exchange follows the crystal's screening in r²SCAN, puts the band edges 12.5 eV apart, by our DFT code and without spin–orbit coupling. With its edges in place of HSE06's, the same defects would give a p-type limit of 3.48 eV. That can't be trusted across so large a difference, but the limits from HSE06 are probably too hopeful.", "F on Ba (+), F on Ga (2+) and Ga on Ba (2+) are left out, since each doesn't hold that charge here, and takes electrons from the valence band or from distant atoms. Ba on F (3−) and Ba on F (2−) are left out, since each doesn't hold that charge here, and gives electrons to the conduction band or to distant atoms. Whether a defect holds a charge was tested only in PBEsol or r²SCAN, so a state that is left out might be held with the Fermi level between r²SCAN's band edge and HSE06's. The p-type limit lies beyond r²SCAN's own band edge, so such a state could pin the Fermi level sooner. One of the runs for F on Ga (2+) gave no usable energy, so a cheaper form may have been missed. A hole or an electron in a wide orbital that is made of a band's own states is taken to move with that band's edge from r²SCAN to HSE06. The formation energies above include that change, which is 1.07 eV for F on Ga (+, spin 1/2).", "A self-trapped hole in the perfect crystal, which isn't counted here, costs nothing with the Fermi level 1.90 eV above the valence-band top, so by this method it pins the Fermi level there first.", "The remaining notes are on the crystal's structure and ground state.", "Learned potentials relaxed some other structures of this formula and put them higher, and DFT didn't calculate them, so one may still be lower."]}, "run_times": {"this_property": ["Our DFT code, r²SCAN single point (28 atoms, 24 k-points): 24 s on 4 vCPUs (AMD EPYC).", "Our DFT code, HSE06 single point with band energies (28 atoms, 18 k-points, bands at 1 k-point): 2.1 min on 16 vCPUs (AMD EPYC).", "Our DFT code, r²SCAN single point with band energies (28 atoms, 64 k-points, bands at 4 k-points): 36 s on 4 vCPUs (AMD EPYC).", "Our DFT code, r²SCAN DFPT Γ-point phonons, permittivity and Born charges with their ground state (28 atoms, 24 k-points, further k-points of its own for the field's response): 1.9 min on 16 vCPUs (AMD EPYC).", "pydefect, finite-size charge corrections, 130 runs: 1 to 5 s each on 4 vCPUs, summing to 5.8 min.", "Our DFT code, r²SCAN DFPT permittivity and Born charges with their ground state (28 atoms, 24 k-points, further k-points of its own for the field's response): 21 s on 16 vCPUs (AMD EPYC).", "Our DFT code, RPA@r²SCAN dielectric matrix at one q-point with its ground state (28 atoms, 2 k-points, 1,627 empty bands, 150 eV screening cutoff): 2.4 min on 16 vCPUs (Intel Xeon).", "Our DFT code, DD-RSH-CAM single point (28 atoms, 18 k-points): 2.2 min on 16 vCPUs (AMD EPYC).", "Our DFT code, DD-RSH-CAM's screened stand-in single point with band energies (28 atoms, 18 k-points, bands at 1 k-point): 2.1 min on 16 vCPUs (AMD EPYC).", "Its runs, timed or not, include those on the perfect crystal, and any on an element, but not those behind its hull of competing phases."]}}